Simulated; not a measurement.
{"formula": "Na2CeSbSe4", "space_group": "P2/m", "property": "refractive index and optical absorption", "method": {"name": "r²SCAN+rVV10 by independent particles, moved to HSE06's gap, without excitons, local fields, phonons or spin–orbit coupling", "program": "dft", "known_error": "We have no test on magnets, and in our tests on 54 other crystals with direct gaps over 1.2 eV, it missed the refractive index measured below the gap by 3% on average."}, "notes": ["Spin–orbit coupling, which is left out, splits a partly filled f shell, and may change the gap and this spectrum markedly.", "The onsets share the error of HSE06's gap. We have no test on such magnets, and in our tests on 44 magnetic insulators of 3d metals HSE06 missed the measured gap by 0.7 eV on average.", "Coordinates of k are in the reciprocal axes of the conventional cell.", "The remaining notes are on the crystal's structure and ground state.", "r²SCAN leaves the 4f electron of trivalent Ce at the Fermi level, which can make an insulator a metal. A partly filled 4f shell has several states in r²SCAN, and a calculation can end in one that is up to 0.1 eV per atom above the lowest.", "Beside the open 4f shell of trivalent Ce, Eu or Yb, the gap in r²SCAN+rVV10 usually opens at the 4f levels, and was 4 to 8 times too narrow in our tests on five oxides.", "r²SCAN+rVV10 can choose the wrong magnetic order, or give one to a crystal that really has none."], "caution": "Some of these results are doubtful; see the notes after them.", "structure": {"cell": {"a": 7.306, "b": 4.205, "c": 7.289, "beta": 109.42}, "sites": [["Na", "1a", 0, 0, 0], ["Na", "1e", 0.5, 0.5, 0], ["Ce", "1f", 0, 0.5, 0.5], ["Sb", "1g", 0.5, 0, 0.5], ["Se", "2m", 0.2544, 0, 0.7392], ["Se", "2n", 0.2613, 0.5, 0.263]], "relaxed_in": "r²SCAN+rVV10", "starting_structure": "a calculated one from the Alexandria database"}, "values": {"refractive_index_at_long_wavelengths": 2.6, "electronic_permittivity": 6.74, "refractive_index_at_589_nm": 2.81, "refractive_index_at_589_nm_by_polarisation": {"nearly perpendicular to the ab plane": 2.6, "at 3° from a": 2.87, "along b": 2.94}, "birefringence_at_long_wavelengths": 0.224, "birefringence_at_589_nm": 0.33, "abbe_number": null, "onset_of_direct_absorption_at_1_per_μm_eV": 2.32, "onset_above_band_gap_eV": 0.73, "onset_of_direct_absorption_at_10_per_μm_eV": 3.68, "direct_absorption_at_589_nm_per_μm": 0.48, "efficiency_of_an_ideal_solar_cell_0.5_μm_thick_by_direct_absorption_percent": 9.0}, "ground_state": {"method": "r²SCAN+rVV10", "program": "dft", "energy_above_hull_meV_per_atom": 17, "magnetic_order": "ferromagnetic", "kind_of_order_is_decided_in_this_method": false}, "notes_on_the_results": {"notes": ["Every transition is moved up by 1.50 eV, which makes the least direct gap 1.97 eV, as in HSE06. The band gap in HSE06 is 1.59 eV, and without a phonon or the flip of a spin nothing is absorbed between the two.", "The transition across r²SCAN+rVV10's least direct gap, at the zone-boundary point k = (0.5, 0, 0), is weak: its Kane energy 2|p|²/m is 0.05 eV, as a mean over polarisations. The first transition at that point whose mean Kane energy is 1 eV or more lies 1.23 eV higher.", "Direct absorption that is under 1 per μm, but can still matter in a thick piece, begins at the least direct gap of 1.97 eV.", "Some polarisation reaches 1 per μm at 2.19 eV, but from 2.72 to 3.09 eV none does, and only at 3.57 eV do they all. The first polarisation lies along b and the last at 7° from c, 90° apart. In between, the strongest absorption falls back to 0.63 per μm, at 2.85 eV.", "Up to 9 eV, the mean ε₂, smoothed by 0.1 eV, has peaks of 0.24 at 2.4 eV, 15 at 5.1 eV and 6.0 at 8.3 eV.", "Light of 589 nm lies above the direct gap, so the index there is the real part of a complex one, which we haven't tested and which can change fast with the wavelength. The mean index rises by 0.1257 from 656 to 486 nm, for an Abbe number of 14.4, which doesn't count, since the crystal absorbs at or near those wavelengths.", "Sunlight (AM1.5G) offers 25.7 mA/cm² above the band gap of 1.59 eV, of which a film 500 nm thick on a mirror, with no reflection at its front, absorbs 7.7 by direct transitions. With only the radiative loss of a perfect absorber with that gap, a film's efficiency would be 9.0%. That is as uncertain as the absorption near the edge.", "The shift exceeds the gap that it corrects, so the strength of the absorption near the edge is uncertain. Where that absorption is strong, the index is uncertain too, even at long wavelengths. In a magnet one shift for all transitions is crude, and those within an ion's own shell, which colour many such crystals, are missing. If p, d or f levels of Sb form a band edge, spin–orbit coupling mixes them, which can brighten a weak or forbidden transition, though not one that parity forbids, and can shrink the spread between polarisations. r²SCAN+rVV10 misplaces the f levels of Ce, so the transitions from or to them are unreliable.", "A weaker band lies below the main absorption, and the onset at 1 per μm may be either's.", "The remaining notes are on the crystal's structure and ground state.", "The magnetic order is undecided, since the lowest states are too close to rank with confidence.", "The magnetic order is in doubt, since the runs that ranked the orders may have filled the orbitals differently."]}, "run_times": {"this_property": ["HSE06 single point with band energies (8 atoms, 45 k-points, bands at 10 k-points, spin-polarised): 7.4 min on 16 vCPUs (Intel Xeon).", "r²SCAN+rVV10 single point with independent-particle optics, 2 runs (8 atoms, 200 k-points, spin-polarised): 27 s (1 k-point for the optics, 23 empty bands) and 8.8 min (51 empty bands, k·p interpolation between the k-points) on 16 vCPUs.", "Together these used 4.4 vCPU-hours."]}}